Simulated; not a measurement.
{"formula": "Rb3AlS3", "space_group": "C2/m", "property": "orbital make-up of the electronic states", "method": {"name": "r²SCAN+rVV10, with Löwdin's projections of the states", "program": "our DFT code", "known_error": "In our tests on 61 crystals, our DFT code and VASP agreed within 0.05 eV on a centre and 1 point on a share nine times in ten, but another choice of orbitals often changes a share by 10 to 60% of itself, and typically moves a centre by 0.1 eV, or by 0.3 for an early metal's d and 0.7 for a metal's p."}, "notes": ["Our DFT code projects the states on free atoms' orbitals, made orthogonal by Löwdin's method, and our own script averages over energy, so counts and shares are approximate.", "A shell's centre is the mean energy of the middle 80% of its filled states, over all its element's atoms, and its marks are the means around their 10% and 90% points. Its count includes its share of the bonds, so a formally empty shell has one too.", "Energies are from the valence-band top, and states are counted down to −17 eV. A shell may have gaps between its marks, so its centre is a mean and needn't be a level. Weight in a distant band can pull a mark far out, and the centre too.", "The shares of the highest filled and the lowest empty state are means over any states that are degenerate with them. Those within 0.3 eV can differ, since a flatter band nearby can outweigh that state.", "These states are calculated without spin–orbit coupling, which would split Rb 4p.", "The remaining notes are on the crystal's structure and ground state.", "The gap in r²SCAN+rVV10 is typically 20 to 30% too narrow, by our tests."], "caution": "Some of these results are doubtful; see the notes after them.", "values": {"filled_shells": {"Rb 4p": {"electrons_per_atom": 6.0, "centre_eV": -10.24, "lower_mark_eV": -10.8, "upper_mark_eV": -9.9}, "Al 3p": {"electrons_per_atom": 1.7, "centre_eV": null, "lower_mark_eV": null, "upper_mark_eV": -1.5}, "S 3p": {"electrons_per_atom": 5.1, "centre_eV": -1.12, "lower_mark_eV": -3.3, "upper_mark_eV": -0.2}}, "shares_within_0.3_eV_of_the_valence_band_top_percent": {"S 3p": 96, "the rest": 4}, "shares_within_0.3_eV_of_the_conduction_band_bottom_percent": {"S 3p": 4, "Al 3p": 1, "the rest": 95}, "shares_of_the_highest_filled_state_percent": {"S 3p": 98, "the rest": 2}, "shares_of_the_lowest_empty_state_percent": {"S 3p": 1, "Al 3p": 1, "the rest": 99}}, "structure": {"cell": {"a": 8.707, "b": 13.052, "c": 7.788, "beta": 103.65}, "sites": [["Rb", "4g", 0, 0.1789, 0], ["Rb", "4h", 0, 0.2599, 0.5], ["Rb", "4i", 0.3866, 0, 0.1472], ["Al", "4i", 0.1611, 0, 0.6476], ["S", "4i", 0.1028, 0, 0.3416], ["S", "8j", 0.2141, 0.3599, 0.2284]], "relaxed_in": "r²SCAN+rVV10", "starting_structure": "a calculated one, made by putting other elements into a structure from the Materials Project or the Crystallography Open Database and relaxing it with the learned potential PET-OMat"}, "ground_state": {"method": "r²SCAN+rVV10", "program": "our DFT code", "energy_above_hull_meV_per_atom": 0, "magnetic_order": "none"}, "notes_on_the_results": {"notes": ["Part of Al 3p lies far down, among the s bands, which pull its lower mark down to −11.7 eV, and can pull its centre too, which comes out at −5.64 eV, so neither is given as a value.", "The highest energy at which Rb 4p holds most of the states is −9.72 eV, and the next band begins 5.45 eV above that.", "The rest of the states lies in shells that aren't named, such as most elements' outer s, or in no orbital, as between the atoms. At the conduction-band bottom it is so large that the named shells are a poor description. Most metals' empty p shells aren't projected on, so their neighbours' counts and shares take in part of that weight."]}, "run_times": {"this_property": ["Our DFT code, r²SCAN+rVV10 single point with density of states (14 atoms, 4×4×4 k-mesh, 8×8×8 k-mesh for the density of states): 52 s on 16 vCPUs (Intel Xeon)."]}}